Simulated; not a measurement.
{"film": "amorphous In–Ga–Zn oxide (In:Ga:Zn = 1:3:2)", "defect": "one N in place of an O", "series": "N atoms in place of O in amorphous In–Ga–Zn oxide (In:Ga:Zn = 1:3:2), from site to site", "method": "Plane-wave PAW DFT in our DFT code, at the one k-point (¼, ¼, ¼) and at the film's own fixed lattice. r²SCAN found the structures, with the middle of a smooth cutoff at 330 eV in the searches and then at 540 eV. HSE06, DD-PBE0 and HISS are single points at those structures, at 510 eV. DD-PBE0 has 1/ε∞ = 0.294 of exact exchange, by the film's calculated ε∞, and HISS is a double range-separated hybrid. An even number of electrons was relaxed without spin, and then tested for a lower magnetic state in r²SCAN, but not in the hybrids. \"HSE06, relaxed\" is no single point, but has each structure converged again in HSE06. At each charge DFT relaxed starting structures about the site. Where a first round of those gave a form of the wanted sort, with an even number of electrons, a learned potential proposed more. The lowest form of that sort was taken, which needn't be the lowest in the cell. Where hops were searched, it then settled, step by step, into any lower minimum that it reaches with its charge kept, either over less than 0.2 eV or, if that minimum is no hop away, by a way no higher than its lowest hop. The film wasn't annealed about it. At −1 it's the ion N³⁻ at the chosen O's site, or within 2.5 Å of it. At 0 that N has one hole, and at +1 it's bonded to a neighbouring O, wherever the two then lie. A lone N with two holes, or one that is bonded to several O, wasn't searched. A single hole counts as trapped if two atoms have at least 0.45 of its spin in r²SCAN, by Hirshfeld's moments. r²SCAN tends to spread a hole, and to distort the film too little about it. It may find none where a hybrid would, and the hybrids' single points may bind one too weakly. That, or a missed form, would make the correlation energy U too low. A formation energy has the Fermi level at the same method's conduction edge, counts N from ½N₂ and O from ½O₂ at rest, and has Kumagai and Oba's correction for a charge's images. A level (q/q′) is the Fermi level at which those charges' lowest forms tie. Unless they say otherwise, levels are counted from the same method's conduction edge in the perfect cell, with its atoms at rest, so a positive one is in the band. The valence edge is that cell's highest filled level, and a level under it means that the holes would rather be in the band. Two charges' forms may lie at different places, and what is calculated from both then includes the energy of that move. The edges are from a 2×2×2 mesh through Γ. Electrons that spread over more than a quarter of the atoms are the band's, and give no value. Atoms' charges and spins, lengths and harmonic wavenumbers are r²SCAN's, the last with all but the defect's own atoms held. A free energy adds the ideal gases, those atoms' modes and an O₂'s spin states, less the chosen O's three modes for each O of the film that those atoms include or replace, and no other change in the film's vibrations or edges. To see whether the glass itself had relaxed, each of r²SCAN's forms was undone and relaxed, which can miss a gain. A form one hop away wasn't, and may include one. It's the end of a hop that was recorded, and others may end lower. In, Ga and Zn count as bonded to O, F or N within 2.65, 2.35 and 2.5 Å, and to Cl within 0.35 more. Two anions are bonded within 2.1 Å, or 2.3 with Cl. A metal's count of O leaves out an added O₂. Its bond to O is broken or made if it passes that length by 0.15 Å on both sides. Coordinates are in Å from the middle of the defect's anions, or from the O that has most of a lone hole, as are a form's distances to the chosen site and to other forms. The film's change leaves out any atom that is added or taken out, with its bonds.", "film's_making": "The film is modelled by 8 cubic, periodic and stoichiometric cells of 168 atoms, with no surface and no hydrogen of their own. A learned potential cooled each from a melt, at 10 K/ps from 1,900 to 700 K, at no pressure. r²SCAN relaxed the cells to zero pressure, though a cube keeps a shear stress of about 1 GPa, and aged them: it put a vacancy (neutral, and +2) or a proton at each O, or a hydride beside each metal atom, relaxed, undid that and relaxed again, and kept any form that was over 0.04 eV lower with no O–O or metal–metal bond. A wider search can still find lower ones. A sputtered or ALD film isn't made so, and its structure may differ.", "known_errors": "At 30 sites of ten such defects in three compositions, r²SCAN's search was repeated with up to twice the starts and other random shakes. Of their 55 forms, 51 kept their energy within 0.05 eV. The other four differed by 0.3 to 0.5 eV (20 to 35% of r²SCAN's mean gap), two each way, so a search can miss a lower form. In cells four times as large, relaxed again in r²SCAN at the lower cutoff and with no new search, 55 formation energies moved by 0.13 eV, and 39 levels by 0.12 (root mean squares; both about 9% of that gap). Those of charged added O, of two holes and of two trapped electrons moved by up to 0.5. At the same structures, 16 r²SCAN levels differed in VASP by 0.04 eV, and 47 formation energies by 0.08 (root mean squares; 3 and 6% of that gap). From each method's conduction edge, 27 two-electron levels of added O, and of N, F or Cl in an O's place, lay on average 0.60 eV higher in r²SCAN than in the RPA with G₀W₀'s edge, and 0.42 higher in HSE06 (20 and 14% of G₀W₀'s gap). DD-PBE0's and HISS's differed from the RPA's by 2 and 4% of it (root mean squares).", "lab_check": "No energy or level of this defect in an amorphous film was compared with a measurement, so those and their trends with composition are unchecked. In crystals, the enthalpies of making Zn₃N₂, GaN and InN from their metals' oxides and N₂, with O₂ given off, were compared with measured ones, at 298 K and with r²SCAN's harmonic modes. HSE06's were 8% too low (0.39 eV for each N; a root mean square), which misses our bar of 0.2 eV, DD-PBE0's 8%, r²SCAN's 6% and HISS's 3%. HSE06's changes between metals were off by 22% of the measured changes, within our bar of 50%. In crystalline ZnO, the (0/−1) level's depth under the conduction edge was compared with a measured optical threshold. HSE06's was 45% too shallow (0.95 eV), which misses our bar of 0.3 eV, r²SCAN's 72%, DD-PBE0's 30% and HISS's 27%, though a threshold can overstate a level's depth. There HSE06 puts most of the neutral form's hole on N, as is observed. The level's change between oxides is unchecked. HSE06's gap of amorphous InGaZnO₄ is 21% under measured ones, and DD-PBE0's and HISS's are 8 to 9% over.", "cell": {"atoms": "In12 Ga36 Zn24 O96", "side_Å": 12.77, "film's_density_g/cm³": 5.48}, "site": "cell 6, site 122 (Ga2Zn2), an O that was chosen at random, apart from its cell's others", "that_O_in_the_perfect_film": {"its_metals_(and_how_many_O_each_has)": "Ga at 1.84 Å (4 O), Zn at 1.98 Å (4 O), Ga at 2.01 Å (5 O), Zn at 2.16 Å (5 O)", "Bader_charge_e": -1.31, "electron's_potential_energy_over_the_mean_at_O_eV": -0.49, "atoms_within_3.5_Å_of_it_xyz": "O 0.00 0.00 0.00; Ga 1.60 0.85 0.32; Zn -1.59 0.19 1.17; Ga -0.02 -1.98 -0.32; Zn -0.96 0.77 -1.78; O -0.65 -1.29 -2.08; O 0.27 -2.29 1.65; O 2.79 -0.53 0.58; O 1.72 2.20 -0.98; O -2.95 -0.31 -0.04; O -1.26 1.77 2.19; O -1.89 2.38 -0.97; O 1.80 2.15 1.66; O 1.56 -2.97 -0.59; O -1.54 -3.06 -0.18; O -2.01 -1.12 2.55; Zn -2.71 -1.20 -1.78"}, "cell's_gap_eV": {"r²SCAN": 1.71, "HSE06": 2.84, "DD-PBE0": 3.98, "HISS": 3.83, "HSE06, relaxed": 2.96}, "calculated_static_permittivity_in_the_correction": 11.3, "charges": [{"charge": "+1", "starting_structures": "33", "it_is": "N bonded to an O", "bonds": ["O–N at 1.498 Å"], "its_anions": [{"atom": "O", "its_metals_(and_how_many_O_each_has)": "Ga at 1.96 Å (5 O), In at 2.19 Å (6 O)", "Bader_charge_e": -0.9}, {"atom": "N", "its_metals_(and_how_many_O_each_has)": "Ga at 1.92 Å (3 O), Ga at 1.93 Å (3 O), Zn at 1.95 Å (3 O)", "Bader_charge_e": -0.94}], "from_the_chosen_site_Å": 1.69, "film's_change": {"furthest_move": "O by 0.75 Å", "move_over_0.5_Å": "1 O and 1 Zn", "bonds_broken": "2 Zn–O", "bonds_made": "1 Zn–O"}, "atoms_within_3.5_Å_xyz": "O 0.19 -0.48 0.55; N -0.19 0.48 -0.55; Ga -0.39 -0.95 -1.82; Ga 1.22 1.77 -0.77; Zn -1.91 1.25 -0.06; Ga -0.79 -0.50 2.24; In 2.06 -1.56 0.20; O 2.58 0.52 -0.64; O -2.40 -0.03 1.35; O 1.21 -1.90 -1.78; O -1.71 -2.08 -1.19; O 0.03 1.05 2.88; O 2.35 -1.01 2.18; Zn -3.18 -1.20 -0.12; O -0.92 0.06 -3.29; O -0.78 -2.39 2.36; O -1.71 2.85 1.00; Zn -0.06 2.83 2.01; O 1.39 3.15 0.50", "its_own_atoms'_wavenumbers_cm⁻¹": [838, 686, 646, 531, 351, 236], "formation_energy_eV": {"r²SCAN": 5.12, "HSE06": 5.25, "DD-PBE0": 5.76, "HISS": 5.75, "HSE06, relaxed": 5.3}, "of_which_the_images'_correction_in_r²SCAN_eV": 0.1, "to_add_for_a_free_energy_eV": {"against": "1 bar of N₂ and 0.2 bar of O₂"}}, {"charge": "0", "starting_structures": "7, of which 1 shared their charge with a band, or had no bond to hold it", "its_anions": [{"atom": "N", "its_metals_(and_how_many_O_each_has)": "Ga at 1.87 Å (3 O), Ga at 1.93 Å (4 O), Zn at 1.93 Å (3 O)", "Bader_charge_e": -1.2, "spin": 0.71}], "atoms_with_at_least_0.1_of_the_hole's_spin": [{"atom": "N", "its_metals_(and_how_many_O_each_has)": "Ga at 1.87 Å (3 O), Ga at 1.93 Å (4 O), Zn at 1.93 Å (3 O)", "Bader_charge_e": -1.2, "spin": 0.71, "is_the_defect's_own_atom": true}], "from_the_chosen_site_Å": 0.3, "film's_change": {"furthest_move": "In by 0.33 Å", "bonds_broken": "1 In–O", "bonds_made": "1 Zn–O"}, "atoms_within_3.5_Å_xyz": "N 0.00 0.00 0.00; Ga 1.59 0.99 0.06; Ga -0.03 -1.86 -0.50; Zn -1.68 0.34 0.89; O -0.65 -0.96 -2.28; Zn -1.18 1.01 -2.23; O 0.20 -2.29 1.48; O 2.79 -0.40 0.39; O -3.05 0.04 -0.38; O -1.44 1.92 2.01; O 1.71 2.33 -1.26; O 1.75 2.30 1.39; O -2.09 -0.97 2.29; O -1.66 -2.78 -0.54; O 1.51 -2.89 -0.79; Zn 0.30 1.84 2.87; O -1.93 2.58 -1.26; Zn -2.66 -1.16 -1.89", "formation_energy_eV": {"r²SCAN": 4.5, "HSE06": 4.6, "DD-PBE0": 4.61, "HISS": 4.67, "HSE06, relaxed": 4.6}}, {"charge": "−1", "starting_structures": "21", "it_is": "a nitride ion", "its_anions": [{"atom": "N", "its_metals_(and_how_many_O_each_has)": "Ga at 1.84 Å (3 O), Zn at 1.92 Å (3 O), Ga at 1.95 Å (4 O), Zn at 1.99 Å (4 O)", "Bader_charge_e": -1.58}], "from_the_chosen_site_Å": 0.08, "film's_change": {"furthest_move": "O by 0.34 Å", "bonds_broken": "1 In–O"}, "atoms_within_3.5_Å_xyz": "N 0.00 0.00 0.00; Ga 1.60 0.83 0.38; Zn -1.47 0.17 1.23; Ga 0.02 -1.93 -0.26; Zn -0.86 0.74 -1.64; O -0.68 -1.44 -2.10; O 0.31 -2.34 1.79; O -2.95 -0.31 0.06; O 2.84 -0.53 0.75; O 1.91 2.20 -0.93; O -1.89 2.44 -0.88; O -1.36 1.77 2.37; O 1.82 2.14 1.73; Zn -2.65 -1.17 -1.69; O -1.48 -3.07 -0.05; O 1.58 -3.00 -0.49; O 0.20 1.25 -3.23; O -1.98 -1.11 2.64", "its_own_atoms'_wavenumbers_cm⁻¹": [752, 570, 531], "highest_filled_Kohn–Sham_level,_where_it's_over_the_valence_edge_and_lies_at_the_defect,_from_the_conduction_edge_eV": {"r²SCAN": -1.2, "HSE06": -2.24, "DD-PBE0": -3.34, "HISS": -3.08, "HSE06, relaxed": -2.27}, "formation_energy_eV": {"r²SCAN": 3.44, "HSE06": 3.18, "DD-PBE0": 2.73, "HISS": 2.97, "HSE06, relaxed": 3.14}, "of_which_the_images'_correction_in_r²SCAN_eV": 0.13, "to_add_for_a_free_energy_eV": {"against": "1 bar of N₂ and 0.2 bar of O₂", "100 °C": -0.04}}], "between_the_charges'_forms_in_r²SCAN_Å": {"+1 and 0": 1.4, "+1 and −1": 1.8, "0 and −1": 0.4}, "levels_from_the_conduction_edge_eV": {"(+1/−1)": {"r²SCAN": -0.84, "HSE06": -1.04, "DD-PBE0": -1.51, "HISS": -1.39, "HSE06, relaxed": -1.08}, "(+1/0)": {"r²SCAN": -0.62, "HSE06": -0.65, "DD-PBE0": -1.15, "HISS": -1.08, "HSE06, relaxed": -0.69}, "(0/−1)": {"r²SCAN": -1.06, "HSE06": -1.42, "DD-PBE0": -1.87, "HISS": -1.7, "HSE06, relaxed": -1.47}}, "those_levels_over_the_valence_edge_eV": {"(+1/−1)": {"r²SCAN": 0.87, "HSE06": 1.8, "DD-PBE0": 2.47, "HISS": 2.44, "HSE06, relaxed": 1.88}, "(+1/0)": {"r²SCAN": 1.09, "HSE06": 2.19, "DD-PBE0": 2.83, "HISS": 2.75, "HSE06, relaxed": 2.27}, "(0/−1)": {"r²SCAN": 0.65, "HSE06": 1.42, "DD-PBE0": 2.11, "HISS": 2.13, "HSE06, relaxed": 1.49}}, "correlation_energy_U,_the_second_electron's_level_less_the_first's_eV": {"r²SCAN": -0.44, "HSE06": -0.77, "DD-PBE0": -0.72, "HISS": -0.62, "HSE06, relaxed": -0.77}, "stablest_of_these_charges_at_the_conduction_edge,_before_any_hop": {"r²SCAN": "−1", "HSE06": "−1", "DD-PBE0": "−1", "HISS": "−1", "HSE06, relaxed": "−1"}, "those_methods_agree_on_it": true, "formation_energy_of_this_site's_bare_vacancy,_before_any_settling_elsewhere,_by_charge_eV": {"+2": {"r²SCAN": 3.6, "HSE06": 3.8, "DD-PBE0": 4.77, "HISS": 4.71, "HSE06, relaxed": 3.92}, "0": {"r²SCAN": 3.86, "HSE06": 3.69, "DD-PBE0": 3.81, "HISS": 4.18, "HSE06, relaxed": 3.71}}, "energy_of_filling_it_from_½N₂,_with_electrons_at_the_conduction_edge_eV": {"from charge 0 to −1": {"r²SCAN": -0.42, "HSE06": -0.52, "DD-PBE0": -1.07, "HISS": -1.21, "HSE06, relaxed": -0.57}, "from charge +2 to −1": {"r²SCAN": -0.16, "HSE06": -0.63, "DD-PBE0": -2.04, "HISS": -1.74, "HSE06, relaxed": -0.78}}, "note_on_the_runs": "A run of rough relaxations has up to four, with the time of all and the steps of the longest.", "run_times": ["rough r²SCAN relaxations of a search, in our DFT code, 25 runs (168 atoms): 130 to 1,020 s each on 4 vCPUs (AMD EPYC, Intel Xeon).", "relaxations with a learned potential, and not DFT, 2 runs (168 atoms): 6 to 10 s each on one shared H100.", "r²SCAN relaxation and single point, in our DFT code, 4 runs (168 atoms): 173 to 712 s each on 8 vCPUs (AMD EPYC, Intel Xeon).", "single points in HSE06, DD-PBE0, HISS, with the search for lower states, in our DFT code, 3 runs (168 atoms): 45 to 88 s each on one H100.", "HSE06 relaxation and single point, in our DFT code, 3 runs (168 atoms): 24 to 43 s each on one H100.", "r²SCAN force constants by finite differences, in our DFT code, 3 runs (168 atoms): 238 to 843 s each on 8 vCPUs (AMD EPYC, Intel Xeon).", "the molecule N₂ in each method, with its modes, in our DFT code (2 atoms): 301 s on 8 vCPUs (Intel Xeon).", "the molecule O₂ in each method, in our DFT code (2 atoms): 68 s on one H200.", "rough r²SCAN relaxations of a search, in our DFT code (168 atoms): 54 s on 8 vCPUs (AMD EPYC).", "single points in HSE06, DD-PBE0, HISS, with the search for lower states, in our DFT code (168 atoms): 40 s on one H200.", "HSE06 relaxation and single point, in our DFT code (168 atoms): 32 s on one H200.", "single points in r²SCAN, HSE06, DD-PBE0, HISS, with the search for lower states, in our DFT code (168 atoms): 119 s on one H200.", "single points in HSE06, with the search for lower states, in our DFT code (168 atoms): 43 s on one H200."]}